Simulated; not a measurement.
{"formula": "FrLiCdO2", "space_group": "C2/m", "property": "electric field gradients and quadrupole couplings", "method": {"name": "r²SCAN", "program": "dft", "known_error": "In our tests on 74 crystals, 83 quadrupole couplings of various elements lay typically 10% from the measured ones, and within 25% four times in five, though small ones can be far off."}, "notes": ["The gradients are for atoms at rest. Vzz is the tensor's principal value of largest size. A coupling is the size of eQVzz/h, for the isotope's tabulated quadrupole moment Q (Stone, IAEA, INDC(NDS)-0833, 2021). A site's number counts its element's sites in the structure's order.", "We haven't compared a gradient at Fr with measurement, so the known error doesn't cover it.", "The values leave out spin–orbit coupling.", "The remaining notes are on the crystal's structure and ground state.", "Nearly all the compounds of Fr from which the hull is built are copies of like elements' compounds, so a missing competing phase is likelier than usual.", "The gap of an oxide of Zn, Cd, In or tetravalent Sn in r²SCAN is often half the real one."], "caution": "Some of these results are doubtful; see the notes after them.", "values": {"sites": {"Fr": {"Vzz_1e21_V_per_m2": -17.1, "asymmetry": 0.78}, "Li": {"Vzz_1e21_V_per_m2": 0.12, "asymmetry": 0.54, "Vzz_axis": "at 79° to its shortest bond (to O)", "isotope": "7Li", "quadrupole_coupling_size_MHz": 0.116, "highest_NQR_line_MHz": 0.061}, "Cd": {"Vzz_1e21_V_per_m2": 12.7, "asymmetry": 0.14}, "O1": {"Vzz_1e21_V_per_m2": 5.66, "asymmetry": 0.81, "isotope": "17O", "quadrupole_coupling_size_MHz": 3.51, "highest_NQR_line_MHz": 0.956}, "O2": {"Vzz_1e21_V_per_m2": -4.36, "asymmetry": 0.88, "isotope": "17O", "quadrupole_coupling_size_MHz": 2.7, "highest_NQR_line_MHz": 0.728}}}, "structure": {"cell": {"a": 11.558, "b": 3.726, "c": 8.587, "beta": 101.35}, "sites": [["Fr", "4i", 0.1581, 0, 0.1476], ["Li", "4i", 0.1886, 0, 0.5432], ["Cd", "4i", 0.4524, 0, 0.3307], ["O", "4i", 0.1308, 0, 0.7653], ["O", "4i", 0.3605, 0, 0.5503]], "relaxed_in": "r²SCAN", "starting_structure": "a guess, made by putting other elements into another crystal's structure, with its cell estimated from like compounds, by learned potentials and a fit to DFT's volumes"}, "ground_state": {"method": "r²SCAN", "program": "dft", "energy_above_hull_meV_per_atom": 0, "magnetic_order": "none"}, "notes_on_the_results": {"notes": ["Where the asymmetry is near 1, Vzz's sign and axis say little."]}, "run_times": {"this_property": ["r²SCAN single point with electric field gradients (10 atoms, 200 k-points): 29 s on 4 vCPUs (Intel Xeon)."]}}